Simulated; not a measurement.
{"step": "CoCp2* → Co(Cp)* + (Cp)*", "covered_by": "H*, 16 in the cell, or 10.2 a nm²", "abbreviations": {"Cp": "cyclopentadienyl, C5H5"}, "face": "CoSi(100)", "about": "Part of a network of reactions for the thermal atomic layer deposition of CoSi on itself. The slab was cut from the crystal at rev-vdW-DF2's lattice (a = 4.419 Å), and is 7.5 Å thick, with its lowest 50% of atoms held and Co and Si outermost. In rev-vdW-DF2 it had the lowest surface energy, by only 1 to 3%, of 29 endings of 6 low-index faces that aren't polar, each in its smallest cell, at chemical potentials midway between those of the film's equilibria with its two neighbouring solids. In rev-vdW-DF2's tests of this slab with Cl, CO and an adatom, a finer k-mesh than the energies' moved an energy of adsorption by up to 0.008 eV (0.5%), a wider cell (where the site was the same) by 0.005 eV (0.3%), and more held layers by 0.01 eV (0.7%), where the percentages are of those energies' mean size. The clean slab has no moment in rev-vdW-DF2, but r²SCAN+rVV10 has a magnetic state that is 20 meV an atom lower, which isn't used.", "method": "Plane-wave PAW DFT in our DFT code. rev-vdW-DF2 made the structures and vibrations, from starts that learned potentials proposed, and r²SCAN+rVV10, optB88-vdW and RPBE are single points on those structures. optB88-vdW is close kin to rev-vdW-DF2, so their agreement shows little. RPBE has no dispersion, so it binds large fragments too weakly, to the slab and to each other. A star marks what is adsorbed. Energies are electronic, with no zero-point energy unless they say so. PET-MAD ran with D3 dispersion. The slab is Co64Si64, with its lowest 64 atoms held, in a cell of 1.56 nm² by 27.5 Å, with a dipole correction. Its k-mesh is 2×2 shifted for structures and 2×2 shifted for energies, which are extrapolated from a Gaussian smearing of 0.2 eV. Each energy had a search for lower electronic states. rev-vdW-DF2's also tested for a magnet, and the other methods have spin only where it found one. In a bond or a structure the slab's atoms are marked (s) and the layer's (l), and z is from the slab's highest atom under the layer alone. Atoms count as bonded within 1.22 times the sum of their covalent radii plus 0.1 Å, and hollows of different stacking aren't told apart. Wavenumbers are with the slab held still, so by the reduced mass the stretch of a bond to one of its atoms is too low, by up to about half where that atom is much the lighter. The layer is held still too, so the stretch of a heavy atom's bond to one of its light atoms can be several times too low. The layer's copies are spectators, and whatever the equation names is added to them. Every structure has that same count, which stay whole on the slab but are arranged anew, and its energy is taken against the layer alone, as its own search arranged it, which needn't be the lowest way. What is added can squeeze the spectators into the rest of a small cell, which can cost more than on a wide face at this coverage. Only a metal atom that is added, bare or in a complex, may bond to spectators, and not if one of its ligands is their like. Any other bond to one counts as another species, and so as another step. Whether such a layer would form, or last at a process's temperature, isn't tested here. Each reactant and product is at its lowest found, in a cell of its own with the whole layer. But CoCp2* was sought by landing the free molecule, so a lower form may lie behind a barrier. A path may pass through such a form, and the values still count from the given one.", "the_layer_alone_in_rev-vdW-DF2": {"copies_by_their_bonds": {"H to 1 Co": 8, "H to 1 Co and 1 Si": 8}}, "search": "The learned potential PET-MAD began 32 scans, tried tops in 144 further arrangements of the spectators, and refined the lowest. DFT tried 2 of its lowest paths, and a lower one may exist. Moves between sites, of the spectators too, are taken to be faster than the step.", "known_errors": ["Against 15 barriers of small molecules on Ru, Rh, Ir and NiAl, derived from measurements (three are those of functionals that match molecular beams, one of them RPBE), the mean absolute error was 0.41 eV (46% of the mean size) in rev-vdW-DF2, 0.50 (55%) in r²SCAN+rVV10, 0.35 (39%) in optB88-vdW and 0.16 (18%) in RPBE. On average rev-vdW-DF2 put the 7 from the gas 0.56 eV (77%) too low, the 5 splittings on the surface 0.29 eV (31%) too low and the 3 recombinations 0.28 eV (22%) too high. In rev-vdW-DF2, 29 differences between them of over 0.2 eV (0.87 on average) were 58% off, and 86% had the right sign. So rev-vdW-DF2 missed our pass mark (0.2 eV and 25%, with differences under 50% off and 85% right in sign). RPBE met it. Trends between faces are barely tested. No measured case had a halogen, a precursor or a large ligand, or was on Mo or a silicide.", "In all 26 whole reactions that were checked against tabulated enthalpies (of metal halides, carbonyls and RuO₄), all four methods put the way from the gaseous precursor to the film too far uphill, by a mean 1.6 to 1.9 eV a molecule (47% to 57% of the mean size). Their spread doesn't show this error, and how it's shared among the steps is unknown.", "That check is of clean faces. Among spectators only two values were checked, water's binding among O on Ru and CO's barrier to burning among O on Rh (with 0.44 of a layer, against the measured 0.5), and the mean absolute error was 0.18 eV (20% of the mean size) in rev-vdW-DF2, 0.33 (37%) in r²SCAN+rVV10, 0.18 (21%) in optB88-vdW and 0.27 (30%) in RPBE. These are too few for a pass.", "A lower arrangement may exist. A fragment that is no step's reactant has seldom had such a start.", "Of 161 random states and tops on covered faces, a search twice as long from another seed found one lower by over 0.1 eV for 29 (18%), by 1.12 eV at most, and only a higher one for 25. It found one for 1 of the 2 that had none.", "In 14 random cases with no spin in the narrower cells, VASP's r²SCAN+rVV10 gave the saddles' heights over their two ends within 0.008 eV of this program's on average (1.0% of their mean size), and 0.04 eV at worst."], "outcome": "The top is a saddle that was converged on DFT's forces, with a negative curvature along its mode. DFT relaxations from its two sides gave the structures before and after it. Those could stop at 0.05 eV/Å, so either may be a shelf and no true minimum. It's the highest point of a path of several stages, not all of which DFT followed. The reactants are still whole on both sides of this saddle, so it only changes how they're bound. A further search went on from there towards the products, and its top lies 0.18 eV lower in rev-vdW-DF2.", "top_above_the_reactants_eV": {"covered": {"rev-vdW-DF2": 1.44, "r²SCAN+rVV10": 1.58, "optB88-vdW": 1.34, "RPBE": 1.71, "range": "0.37 eV, 24% of their mean size (0.24 eV without RPBE)"}}, "top_above_the_free_molecule_eV": {"covered": {"rev-vdW-DF2": 0.22, "optB88-vdW": 0.02, "RPBE": 1.38, "range": "1.36 eV, 252% of their mean size (0.20 eV without RPBE)", "signs": "too near zero to tell"}}, "rates": {"about": "By transition-state theory, at kT/h over the highest in free energy of the top and the two sides, with no tunnelling, diffusion or count of equivalent paths. Where two fragments meet, a constant is per site, and is to be multiplied by both coverages. The adsorbate's atoms vibrate harmonically on a rigid slab, with imaginary modes and those under 50 cm⁻¹ raised to that, which understates the entropy of what is loosely bound. They leave out the layer's own vibrations and the entropy of its arrangements. The products apart have no energy here, so no rise to them is counted.", "°C": [200, 300, 400], "forward": {"rev-vdW-DF2_zero_point_change_to_the_top_eV": -0.02, "rev-vdW-DF2_prefactor_over_the_top_at_300_°C_per_s": "2.3e+12", "log10_rate_constant_per_s": {"rev-vdW-DF2": [-2.8, -0.1, 1.8], "r²SCAN+rVV10": [-4.3, -1.4, 0.7], "optB88-vdW": [-1.8, 0.7, 2.5], "RPBE": [-5.7, -2.5, -0.3], "range": [3.9, 3.2, 2.8], "range_without_RPBE": [2.5, 2.1, 1.8]}}, "from_the_gas": {"about": "Of an ideal gas that is trapped at every collision, and then either leaves or takes this step, on 15 sites a nm². It assumes a free way to where the path begins, which may be a ready hole in the layer, so the real chance may be orders of magnitude lower.", "collisions_per_site_and_s_at_10_Pa": [5900.0, 5300.0, 4900.0], "log10_chance_per_collision_if_the_way_in_is_free": {"rev-vdW-DF2": [-8.7, -8.1, -7.6], "optB88-vdW": [-6.6, -6.4, -6.1], "RPBE": [-21.1, -18.3, -16.3], "range": [14.5, 11.9, 10.2], "range_without_RPBE": [2.1, 1.7, 1.5]}}}, "in_rev-vdW-DF2": {"apart": {"CoCp2*": "it lies clear of the slab"}, "along_the_path": {"before": {"eV_against_the_top_on_the_structures_mesh": -1.42, "parting_Co1–C6_Å": 2.04, "bonded": "it lies clear of the slab"}, "top": {"eV_against_the_top_on_the_structures_mesh": 0.0, "parting_Co1–C6_Å": 2.04, "bonded": "it lies clear of the slab"}, "after": {"eV_against_the_top_on_the_structures_mesh": -0.06, "parting_Co1–C6_Å": 2.08, "bonded": "no bond to the slab; Co to a spectator's H"}}, "at_the_top": {"bonds_to_the_slab_Å": "none, and the nearest contact is 2.82 Å", "own_bonds_Å": {"C2–C4": 1.41, "Co1–C6": 2.04, "C4–C6": 1.43, "Co1–C8": 2.06, "C6–C8": 1.44, "C2–C10": 1.4, "C8–C10": 1.44, "Co1–C12": 2.09, "Co1–C14": 2.09, "C12–C14": 1.43, "Co1–C16": 2.03, "C14–C16": 1.42, "Co1–C18": 2.02, "C16–C18": 1.44, "Co1–C20": 2.06, "C12–C20": 1.42, "C18–C20": 1.43}, "bader_charge_e": 0.41, "bader_charges_e": {"Co1": 0.69, "C2": -0.04, "C4": -0.06, "C6": -0.14, "C8": -0.14, "C10": -0.05, "C12": -0.1, "C14": -0.1, "C16": -0.09, "C18": -0.09, "C20": -0.09}, "work_function_eV": {"the_layer_alone": 4.95, "with_it": 3.93}, "moment_of_the_cell_μB": 0.31, "wavenumbers_cm-1": "69i 38 55 60 71 84 105 123 140 169 190 321 356 384 416 532 537 565 575 744 785 796 800 801 806 814 819 827 840 851 894 900 915 993 994 1003 1007 1041 1044 1049 1053 1111 1117 1245 1248 1299 1334 1338 1346 1400 1403 1412 1432 3104 3111 3116 3121 3125 3126 3135 3137 3143 3148", "to_the_nearest_spectators_Å": ["Co1–H(l) 1.88", "H15–H(l) 2.08", "H5–H(l) 2.16"]}}, "notes": ["CoCp2* is bound differently on the clean face (C to 1 Co (×2)), so the two faces' values are of unlike states.", "The clean face's top is no saddle."], "doubts": ["Some of these results are doubtful; see the notes after them."], "notes_on_the_results": {"doubts": ["CoCp2* has a moment, but r²SCAN+rVV10 would make the whole slab a magnet. So that method ran without spin, and its energy includes rev-vdW-DF2's change with spin, of -0.01 eV.", "CoCp2* has no bond to the surface, but a Bader charge of +0.58 e in rev-vdW-DF2. The energy of such a transfer of charge depends on the cell's area, and these functionals tend to overstate it.", "CoCp2* on the clean face has a moment, but r²SCAN+rVV10 would make the whole slab a magnet. So that method ran without spin, and its energy includes rev-vdW-DF2's change with spin, of -0.00 eV.", "The top has a moment, but r²SCAN+rVV10 would make the whole slab a magnet. So that method ran without spin, and its energy includes rev-vdW-DF2's change with spin, of -0.00 eV.", "The clean face's top has a moment, but r²SCAN+rVV10 would make the whole slab a magnet. So that method ran without spin, and its energy includes rev-vdW-DF2's change with spin, of -0.12 eV."]}, "run_times": ["a search for a fragment's layers with the learned potential PET-MAD (165 atoms): 6,448 s on 16 vCPUs (Intel Xeon).", "anneals by molecular dynamics, and relaxations with a learned potential, and not DFT (144 atoms): 47 s on one shared H100.", "relaxations with a learned potential, and not DFT (144 atoms): 1 s on one shared H100.", "rev-vdW-DF2 relaxation of a slab in our DFT code, 4 runs (144 atoms): 123 to 362 s each on 16 vCPUs (AMD EPYC, Intel Xeon).", "rev-vdW-DF2 single point on a slab in our DFT code, with a search for lower electronic states, 5 runs (144 to 165 atoms): 45 to 1,797 s each on 16 vCPUs (AMD EPYC, Intel Xeon).", "a search for a fragment's poses with the learned potential PET-MAD (149 atoms): 1,443 s on 16 vCPUs (AMD EPYC).", "a search for a step's saddles with the learned potential PET-MAD, 3 runs (149 to 165 atoms): 4,013 to 6,452 s each on 16 vCPUs (AMD EPYC, Intel Xeon).", "a search for a fragment's poses among spectators with the learned potential PET-MAD (165 atoms): 752 s on 16 vCPUs (Intel Xeon).", "rev-vdW-DF2 search for a saddle and its ends in our DFT code, with the learned potential PET-MAD choosing the steps, 2 runs (165 atoms): 5,368 to 10,515 s each on 16 vCPUs (Intel Xeon).", "r²SCAN+rVV10 single point on a slab in our DFT code, with a search for lower electronic states, 2 runs (144 to 165 atoms): 218 to 432 s each on 16 vCPUs (AMD EPYC, Intel Xeon).", "optB88-vdW single point on a slab in our DFT code, with a search for lower electronic states, 2 runs (144 to 165 atoms): 55 to 1,353 s each on 16 vCPUs (AMD EPYC, Intel Xeon).", "RPBE single point on a slab in our DFT code, with a search for lower electronic states, 2 runs (144 to 165 atoms): 41 to 682 s each on 16 vCPUs (AMD EPYC, Intel Xeon).", "rev-vdW-DF2 force constants of an adsorbate by finite differences in our DFT code, 4 runs (165 atoms): 2,032 to 3,501 s each on 16 vCPUs (Intel Xeon)."]}